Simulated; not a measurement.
{"formula": "Li2MgTiO4", "space_group": "I-4m2", "property": "spin–orbit splittings at the band edges", "method": {"name": "r²SCAN with spin–orbit coupling", "program": "dft", "known_error": "In our tests on 11 semiconductors with no atom heavier than tellurium, r²SCAN's split-off energies were typically 5% under the measured ones (in Carrier and Wei, arXiv:cond-mat/0403409), while its gaps are usually too narrow, and its spin splittings have had only one test against measurement (Sakano et al., arXiv:1205.3005)."}, "notes": ["The bands, and so the gap, were made self-consistent with spin–orbit coupling, with no atom moved.", "Coordinates of k are in the reciprocal axes of the conventional cell.", "The remaining notes are on the crystal's structure and ground state.", "The gap in r²SCAN is typically 20 to 30% too narrow, by our tests."], "structure": {"cell": {"a": 4.033, "c": 8.719}, "sites": [["Li", "2a", 0, 0, 0], ["Li", "2c", 0, 0.5, 0.25], ["Mg", "2b", 0, 0, 0.5], ["Ti", "2d", 0, 0.5, 0.75], ["O", "4e", 0, 0, 0.2585], ["O", "4f", 0, 0.5, 0.5306]], "relaxed_in": "r²SCAN", "starting_structure": "a calculated one, made by putting other elements into a structure from the Materials Project or the Crystallography Open Database and relaxing it with the learned potential PET-OMat"}, "values": {"r²SCAN_gap_without_the_coupling_eV": 2.31, "r²SCAN_gap_with_the_coupling_eV": 2.3, "valence_top_at": "zone-boundary point k = (0.5, 0.5, 0.5)", "conduction_bottom_at": "Γ", "valence_spin_splitting_meV": 6, "conduction_spin_splitting_meV": 0, "conduction_spin_splitting_coefficient_α_eV_Å": "under 0.05"}, "ground_state": {"method": "r²SCAN", "program": "dft", "energy_above_hull_meV_per_atom": 28, "magnetic_order": "none"}, "notes_on_the_results": {"notes": ["Without the coupling, neither edge is a threefold level that lies clear of the other bands, so no split-off energy is given.", "Spins at the valence edge: the band's two branches lie 6.2 meV apart. The edge is a valley away from the k-points at which time reversal makes them meet, so it has no linear coefficient.", "Spins at the conduction edge: the band's two branches lie within 1 meV of each other. Near Γ they have no splitting that is linear in k, or one with a coefficient under 0.05 eV Å."]}, "run_times": {"this_property": ["r²SCAN+SOC single point with band energies (8 atoms, 128 k-points, with a search for the band edges over many further k-points): 11 s on 16 vCPUs (Intel Xeon)."]}}